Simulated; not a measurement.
{"formula": "ScRu2In", "space_group": "P4/mmm", "property": "magnetic ground state among collinear orders", "method": {"name": "r²SCAN", "program": "dft", "known_error": "On metals with no moment on V to Ni or in an f shell in our tests, it told rightly whether a magnet has a net moment or is an antiferromagnet in 4 of 7, gave moments to 7 of 18 that have no magnetic order, and made weak magnets' moments several times too large. Its competing phases and elements may have used any of our builds. Put on one zero, their energies agreed within 0.13 meV per atom in nine of ten, but about one magnetic run in fifty ended in another state."}, "notes": ["The moments are spins alone, and a site's is that within a sphere whose radius is about 0.4 of its atom's shortest bond."], "caution": "Some of these results are doubtful; see the notes after them.", "values": {"magnetic_order": "ferromagnetic", "kind_of_order_is_decided_in_this_method": true, "net_moment_μB_per_formula_unit": 0.55, "magnetisation_T": 0.099, "site_moments_μB": {"Sc": -0.05, "Ru": 0.31}, "spin_polarisation_at_fermi_level_percent": -45, "list_of_orders": [{"order": "parallel spins", "energy_meV_per_magnetic_atom": 0}, {"order": "no moments", "energy_meV_per_magnetic_atom": 7.8}]}, "structure": {"cell": {"a": 4.473, "c": 3.266}, "sites": [["Sc", "1a", 0, 0, 0], ["Ru", "2e", 0, 0.5, 0.5], ["In", "1c", 0.5, 0.5, 0]], "relaxed_in": "r²SCAN", "starting_structure": "a calculated one from the Alexandria database"}, "ground_state": {"method": "r²SCAN", "program": "dft", "energy_above_hull_meV_per_atom": 30}, "notes_on_the_results": {"notes": ["By their coarse meshes of k-points, the list's energies can be several meV off.", "The polarisation is averaged over about 0.1 eV, and is negative since it favours the minority spin.", "DFT often gives a metal weak moments that the real one lacks, so this one's may not be real.", "This is the lowest state found from eight collinear starts. The list's distances and energies, per Ru, are from rougher runs with fewer k-points, on the structure relaxed from parallel spins. With the two compared states relaxed and with the full k-points, the best other state lies 4.9 meV per Ru higher.", "The ground state leaves out spin–orbit coupling, which is strong on Ru, and can change or remove the moments, and with them the order and any gap."]}}